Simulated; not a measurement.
{"formula": "MnNiRhGe", "space_group": "I-4m2", "property": "optical response and colour of a metal", "method": {"name": "r²SCAN", "program": "dft", "known_error": "In our tests on 21 metals, its reflectance near 633 nm missed the measured one by 4 percentage points in the median, but by 19 to 28 in copper, TiN and AuAl₂, and in an earlier test by 38 in VN."}, "notes": ["The spectrum is that of independent particles, without local fields or spin–orbit coupling. The free electrons' damping isn't calculated, but taken as 0.1 eV. The transitions between bands are smeared by 0.1 eV, and their lifetimes, which would smooth peaks and dips, are left out.", "A reflectance is a flat surface's at normal incidence, and the colour is that of its mirror reflection in daylight. They and ε are means over polarisations. The film is free-standing and has that mean ε, and the sunlight is AM1.5G. The sphere is far smaller than the wavelength, and a value for a range is a mean over photon energy.", "These are the figures of the magnetic order that is given, and can change much with that order. The plasma energy and colour can be far off if the moments are false.", "The lowest plasmon is taken as the first energy at which ε₁ rises through zero with an ε₂ under 2, or under 5 if that zero is sharp. The strongest peak of energy loss can lie far higher. Over 8 eV ε₁ often grazes zero, so the plasmon can be many eV wide, and another zero could have counted. Its energy hasn't been tested against measurement.", "The remaining notes are on the crystal's structure and ground state.", "r²SCAN can give a metal moments that are too large, or that the real one lacks, and can choose the wrong order."], "values": {"unscreened_plasma_energy_of_free_electrons_eV": 5.34, "least_unscreened_plasma_energy_over_polarisations_eV": 4.2, "polarisation_of_plasmon_and_onset": "along c", "lowest_plasmon_eV": 17.76, "interband_onset_eV": null, "reflectance_percent": {"450 nm": 49, "550 nm": 50, "633 nm": 51, "650 nm": 51}, "permittivity_at_633_nm": {"ε1": 3.1, "ε2": 18}, "interband_ε2": {"0.5 eV": 33, "0.75 eV": 20, "1 eV": 15, "1.25 eV": 18, "1.5 eV": 19, "2 eV": 17, "3 eV": 13, "5 eV": 8.7}, "colour_CIELAB": {"L*": 76, "a*": -1, "b*": 1, "C*": 2}, "sunlight_absorbed_by_an_opaque_piece_percent": 44, "daylight_through_a_10_nm_film_percent": 25, "width_of_hyperbolic_range_eV": 0.0, "absorption_of_a_small_sphere_in_water_um2_per_um3": {"400 to 700 nm": 15, "700 to 1350 nm": 5.8}, "mean_interband_ε2_from_800_to_2500_nm": 20}, "structure": {"cell": {"a": 3.888, "c": 6.846}, "sites": [["Mn", "2a", 0, 0, 0], ["Ni", "2c", 0, 0.5, 0.25], ["Rh", "2d", 0, 0.5, 0.75], ["Ge", "2b", 0, 0, 0.5]], "relaxed_in": "r²SCAN", "starting_structure": "a calculated one from the Alexandria database"}, "ground_state": {"method": "r²SCAN", "program": "dft", "energy_above_hull_meV_per_atom": 38, "magnetic_order": "ferromagnetic"}, "notes_on_the_results": {"notes": ["The free electrons' plasma energy is 5.34 eV (4.2 across c and 7.1 along c). The plasmon is given for light polarised along c, where the crystal conducts best. That polarisation's ε₁ first rises through zero at 2.75 eV, but with an ε₂ of 9.5 that is too damped to count as a plasmon. The lowest zero that is sharp, or has little loss, is the plasmon at 17.76 eV.", "Up to 8 eV, the mean ε₂ of the transitions between bands has local peaks of 20 at 1.6 eV and 15 at 3.8 eV. For light polarised along c, the ε₂ of the transitions between bands is already over 1 at 0.3 eV, the lowest energy that is looked at, so no onset is given. A clear window, in which it stays under 1 just above the plasmon, is looked for only where the plasmon lies under 5 eV.", "At 633 nm, by axis, ε is 7.2 + 18i across c and −5.1 + 17i along c. Depending on the polarisation, it reflects 47% across c and 58% along c, a contrast of 10 points by the unrounded values.", "The absorption of a small sphere of it in water has no strong, clear peak between 0.5 and 5 eV, but rises to 53 μm² per μm³ by 5 eV. The sphere's plasmon needs ε₁ near −3.5 and a small ε₂.", "From 0.96 eV to 2.62 eV, ε₁ is negative for one polarisation and positive for another, and that is the widest of several such stretches. But to count as hyperbolic it has to be larger in size than ε₂ in both, and no such range is 0.05 eV wide. Within that stretch it comes nearest at 1.42 eV, where ε is 8.2 + 20i across c and −8.6 + 18i along c."]}, "run_times": {"this_property": ["r²SCAN single point with independent-particle optics (4 atoms, 4,608 k-points, 2,304-point k-mesh for the optics, 69 bands, k·p interpolation between the k-points, spin-polarised): 2.4 min on 4 vCPUs (AMD EPYC)."]}}